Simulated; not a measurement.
{"formula": "NaAl11O17", "space_group": "P6_3/mmc", "property": "relaxed structure and ground state", "method": {"name": "r²SCAN", "program": "VASP 6.6.1", "in_general": "The crystal is relaxed with density functional theory in VASP, a plane-wave PAW code, using r²SCAN, a meta-GGA functional, with spin. DFT starts from a learned potential's guess (PET-MAD or PET-OMat) where that lies near the starting structure, and from the starting structure too where the guess goes far. A few collinear magnetic orders are tried wherever a moment survives, and the relaxation keeps the starting symmetry unless such an order lowers it. All this is at 0 K, for perfectly ordered crystals, without zero-point energy, spin–orbit coupling, a Hubbard U or long-range dispersion forces. VASP gives the energies, forces and stresses, and our own optimiser moves the atoms and the cell, with the stress corrected for the finite cutoff.", "caveats": ["Real β-alumina has extra Na and O, disordered in its conducting planes. This is the ideal NaAl₁₁O₁₇."]}, "values": {"volume_Å3_per_atom": 10.54, "density_g_per_cm3": 3.21, "formation_energy_eV_per_atom": -3.242, "cohesive_energy_eV_per_atom": 6.29, "band_gap_eV": 5.45, "least_direct_gap_eV": 5.45, "magnetic_order": "none"}, "structure": {"cell": {"a": 5.592, "c": 22.574}, "sites": [["Na", "2c", "1/3", "2/3", 0.25], ["Al", "2a", 0, 0, 0], ["Al", "4f", "1/3", "2/3", 0.5248], ["Al", "4f", "1/3", "2/3", 0.6754], ["Al", "12k", 0.1675, 0.335, 0.1067], ["O", "2d", "1/3", "2/3", 0.75], ["O", "4e", 0, 0, 0.1413], ["O", "4f", "1/3", "2/3", 0.0554], ["O", "12k", 0.1571, 0.3142, 0.5498], ["O", "12k", 0.4968, 0.9936, 0.1458]], "relaxed_in": "r²SCAN", "starting_structure": "a calculated one from the Materials Project", "before_relaxation": {"space_group": "P6_3/mmc", "cell": {"a": 5.591, "c": 22.546}, "sites": [["Na", "2c", "1/3", "2/3", 0.25], ["Al", "2a", 0, 0, 0], ["Al", "4f", "1/3", "2/3", 0.525], ["Al", "4f", "1/3", "2/3", 0.6754], ["Al", "12k", 0.1675, 0.335, 0.1068], ["O", "2d", "1/3", "2/3", 0.75], ["O", "4e", 0, 0, 0.1415], ["O", "4f", "1/3", "2/3", 0.0554], ["O", "12k", 0.1571, 0.3142, 0.5499], ["O", "12k", 0.4968, 0.9936, 0.1459]]}}, "notes_on_the_results": {"notes": ["Relaxed NaAl₁₁O₁₇: space group P6_3/mmc, 58 atoms in the primitive cell, 10.54 Å³ per atom, 3.21 g/cm³", "Neighbours: Na has 9 O (6 at 2.83 and 3 at 3.23 Å). Al1 and Al4 have 6 O at 1.80 to 2.03 Å [AlO₆ octahedron, uneven bonds, angles 81 to 101°]. Al2 has 4 O (3 at 1.80 and 1 at 1.81 Å) [AlO₄ tetrahedron]. Al3 has 4 O (1 at 1.68 and 3 at 1.78 Å) [AlO₄ tetrahedron]. O1 has 2 Al at 1.68 Å (180° apart) and 3 Na at 3.23 Å. O2 has 3 Al at 1.80 Å. O3 and O4 have 4 Al at 1.80 to 2.03 Å. O5 has 3 Al (1 at 1.78 and 2 at 1.82 Å) and 1 Na at 2.83 Å. The shortest Al–Al distance is 2.78 Å and Na–Al 3.61 Å.", "Formation energy: −3.242 eV per atom, from bcc Na (space group Im-3m), fcc Al (space group Fm-3m) and O₂ molecules.", "Magnetism: no moments survive from a start with parallel spins.", "Band gap (r²SCAN): 5.45 eV, direct, at Γ."]}, "run_times": {"this_calculation": ["The learned potential PET-MAD, first guess at the structure, which DFT may not use (58 atoms): 25 s on 4 vCPUs (AMD EPYC).", "VASP, r²SCAN single point (58 atoms, 16 k-points, spin-polarised, light settings): 16 min on 4 vCPUs (Intel Xeon).", "The learned potential PET-OMat, finite-difference Hessian to precondition DFT's relaxation, 2 runs (58 atoms): 16 to 19 s each on 4 vCPUs (AMD EPYC).", "VASP, r²SCAN relaxation, 2 runs (58 atoms): 9.1 min (54 k-points, 1 step) and 14 min (16 k-points, 3 steps) on 16 vCPUs.", "VASP, r²SCAN single point with band energies (58 atoms, 16 k-points, bands at 27 k-points): 12 min on 16 vCPUs (AMD EPYC).", "Together these used 11 vCPU-hours."]}}